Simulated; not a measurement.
{"reaction": "ScCp2(hmds) → ScCp2 + hmds", "what": "Loss of hmds from (bis(trimethylsilyl)amido)bis(cyclopentadienyl)scandium as a radical, in the gas", "ligands": {"Cp": "cyclopentadienyl", "hmds": "bis(trimethylsilyl)amido"}, "about": "Each species is calculated as one uncharged molecule in vacuum, in its lowest form found, whatever its form in a real solid, liquid or vapour. Molecules are chosen to fill series, and some have never been made.", "series": ["Loss of hmds from MCp2(hmds) as a radical, in the gas", "Loss of X from ScCp2X as a radical, in the gas", "Loss of hmds from Sc(hmds)Z2 as a radical, in the gas"], "method": {"program": "The DFT code, in Gaussian basis sets, with all electrons and scalar relativity (X2C).", "structures": "Shapes, conformers and spins were searched with the learned potential OrbMol-v2. The lowest few of each spin were then relaxed in PBE0-D3(BJ), which also gave the harmonic vibrations. That used x2c-TZVPPall on C and H, and the energies' basis on other atoms.", "energies": "Single points on those structures, each with a search for lower electronic states, in x2c-TZVPPall (quadruple zeta from K on) with added diffuse functions, and with no counterpoise correction. Open shells are unrestricted, and so is a singlet where that lowers it. Each species has the spin that is lowest in ωB97M-V, which is the main method. ωB97M(2) is a double hybrid. Its second-order term can fail badly for a partly filled d shell, above all in the first row.", "thermal_terms": "An ideal gas at 1 bar, of rigid rotors with PBE0-D3(BJ)'s unscaled harmonic vibrations. The entropy of modes under about 100 cm⁻¹ is damped by Grimme's formula. Only one conformer counts, so entropies and free energies of floppy molecules are rough. All the methods share these terms, and the spin–orbit shift.", "charges_and_bond_orders": "Intrinsic charges and spin populations come from the DFT code's own form of intrinsic atomic orbitals, and bond orders are Wiberg–Mayer indices in similar orbitals.", "spin_orbit_coupling": "Only degenerate radicals' first-order lowering is counted, from their PBE0 orbitals, or for a free atom from the DFT code's built-in PBE atom."}, "check_against_measurements": "This reaction counts as unchecked, as the check had too few cases like it. On 30 measured transition metals' bond enthalpies (nearly all to F, Cl or methyl, and none of them to Zr or Hf), ωB97M-V is off by a mean of 18 kJ/mol (4.8%), and passes the marks that were set beforehand.", "check_of_the_search": "Of 139 random reactions that were searched again, with 2.5 times the effort and other random starts, 0 of 263 species and 2 of 32 saddles came out over 4 kJ/mol lower. The largest fall in a barrier was 41 kJ/mol (13%). The reaction enthalpies moved by a mean of 0.1 kJ/mol (0.04%). That leaves out 1 whose repeat hadn't ended.", "products_less_reactants": {"enthalpy_at_298_K_kJ_per_mol": {"ωB97M-V": 413.1, "PBE0-D3(BJ)": 400.7, "r²SCAN-D4": 394.7, "ωB97M(2)": 430.9}, "agreement": "The 4 values agree on its sign. They span 36 kJ/mol, or 9% of ωB97M-V's.", "its_parts_kJ_per_mol": {"ωB97M-V electronic energy": 425.4, "spin–orbit shift": -0.6, "PBE0-D3(BJ) zero-point energy": -15.9, "heating to 298 K": 4.1}, "PBE0-D3(BJ)_entropy_at_298_K_J_per_mol_K": 245, "ωB97M-V_Gibbs_energy_at_1_bar_kJ_per_mol": {"298 K": 340, "500 K": 291, "700 K": 243}, "D3(BJ)_dispersion's_part_of_PBE0's_value_kJ_per_mol": 57.2}, "the_broken_bond_in_PBE0-D3(BJ)": {"ligand": "hmds", "distances_Å": {"Sc–N": 2.062}, "bond_order": 0.69, "relaxed_force_constant_N_per_m": 175, "ligand's_intrinsic_charge_e": -0.48, "ligand's_Bader_charge_e": -0.69, "electronic_energy_to_part_the_unrelaxed_fragments_kJ_per_mol": 463, "their_relaxation_afterwards_kJ_per_mol": {"the rest": -29, "the ligand": -21}}, "ceilings_on_the_rate": {"method": "A rough ceiling, as no path was searched: the equilibrium constant, times the rate at which the two products would rejoin if every collision of hard spheres 5 Å across did so, and at most kT/h. A barrier to rejoining, a change of spin or the need to line up makes the real rate lower, perhaps by powers of ten. It's the forward rate alone, in the high-pressure limit, so a small molecule at a reactor's pressure can be far slower, and a surface far faster. The rates aren't checked against measurements, and an error of 10 kJ/mol changes one 8-fold at 300 °C. The methods share their entropies, whose error can be tenfold too, and isn't in the spread.", "200 °C": {"log10_of_the_rate_per_s": {"ωB97M-V": -23.2, "PBE0-D3(BJ)": -21.9, "r²SCAN-D4": -21.2, "ωB97M(2)": -25.2}, "spread_across_methods_in_powers_of_ten": 4.0, "in_ωB97M-V": {"set_by": "the products' parting", "ΔH_kJ_per_mol": 412, "log10_of_the_prefactor_of_exp(−ΔH/RT)_per_s": 22.3}}, "300 °C": {"log10_of_the_rate_per_s": {"ωB97M-V": -15.3, "PBE0-D3(BJ)": -14.2, "r²SCAN-D4": -13.7, "ωB97M(2)": -17.0}, "spread_across_methods_in_powers_of_ten": 3.3, "in_ωB97M-V": {"set_by": "the products' parting", "ΔH_kJ_per_mol": 411, "log10_of_the_prefactor_of_exp(−ΔH/RT)_per_s": 22.1}}, "400 °C": {"log10_of_the_rate_per_s": {"ωB97M-V": -9.8, "PBE0-D3(BJ)": -8.9, "r²SCAN-D4": -8.4, "ωB97M(2)": -11.2}, "spread_across_methods_in_powers_of_ten": 2.8, "in_ωB97M-V": {"set_by": "the products' parting", "ΔH_kJ_per_mol": 410, "log10_of_the_prefactor_of_exp(−ΔH/RT)_per_s": 22.0}}}, "species": [{"species": "ScCp2(hmds)", "name": "(bis(trimethylsilyl)amido)bis(cyclopentadienyl)scandium", "formula": "C16H28NScSi2", "spin": "singlet", "starts_relaxed": {"by the learned potential": 48, "by DFT, until clearly higher": 1}, "in_PBE0-D3(BJ)": {"bonds_to_the_centre": [{"ligand": "Cp", "count": 1, "binds": "by 5 of its 5 possible donor atoms", "distances_Å": {"Sc–C": [2.474, 2.492, 2.5, 2.502, 2.506]}, "sum_of_those_bonds'_orders": 1.01, "ligand's_intrinsic_charge_e": -0.41}, {"ligand": "Cp", "count": 1, "binds": "by 5 of its 5 possible donor atoms", "distances_Å": {"Sc–C": [2.485, 2.485, 2.492, 2.493, 2.502]}, "sum_of_those_bonds'_orders": 1.02, "ligand's_intrinsic_charge_e": -0.42}, {"ligand": "hmds", "count": 1, "distances_Å": {"Sc–N": 2.062}, "bond_order": 0.69, "relaxed_force_constant_N_per_m": 175, "ligand's_intrinsic_charge_e": -0.48}], "angles_degrees": {"Cp–Sc–Cp": [131], "Cp–Sc–N": [113, 114]}, "centre's_charge_e": {"intrinsic": 1.31, "Bader": 1.88}, "dipole_moment_D": 1.33, "highest_filled_level_eV": -5.83, "orbital_gap_eV": 4.59, "zero_point_energy_kJ_per_mol": 1043.3, "entropy_at_298_K_J_per_mol_K": 706, "strongest_harmonic_infrared_bands_[cm⁻¹,km/mol]": [[807, 498], [890, 344], [1030, 319], [1044, 191], [1268, 169]], "atoms_Å": "Sc 0.000 0.000 0.000; C -0.400 1.690 -1.806; C -0.831 2.255 -0.588; C 0.305 2.463 0.224; C 1.427 1.997 -0.478; C 0.990 1.508 -1.733; H -1.034 1.421 -2.636; H -1.850 2.505 -0.330; H 0.307 2.861 1.226; H 2.446 2.009 -0.124; H 1.619 1.094 -2.508; C 0.135 -2.236 -1.094; C -0.684 -1.446 -1.924; C -1.854 -1.133 -1.206; C -1.764 -1.749 0.061; C -0.538 -2.431 0.131; H 1.104 -2.633 -1.357; H -0.445 -1.124 -2.925; H -2.681 -0.540 -1.566; H -2.505 -1.699 0.844; H -0.164 -2.971 0.987; C 2.699 -0.979 0.768; Si 1.891 -0.364 2.380; C 2.157 -1.739 3.628; C 2.855 1.136 2.965; N 0.253 -0.041 2.046; Si -0.979 0.153 3.217; C -2.441 1.069 2.464; C -1.595 -1.497 3.876; C -0.405 1.163 4.695; H 3.775 -0.796 0.842; H 2.554 -2.052 0.642; H 2.416 -0.491 -0.176; H 1.638 -2.651 3.325; H 3.220 -1.972 3.734; H 1.783 -1.455 4.614; H 3.915 0.904 3.092; H 2.473 1.484 3.927; H 2.772 1.966 2.261; H -3.273 1.098 3.172; H -2.811 0.600 1.549; H -2.174 2.101 2.225; H -2.407 -1.357 4.594; H -0.790 -2.033 4.384; H -1.963 -2.142 3.075; H 0.407 0.669 5.233; H -1.225 1.309 5.403; H -0.050 2.148 4.386"}}, {"species": "ScCp2", "name": "bis(cyclopentadienyl)scandium", "formula": "C10H10Sc", "spin": "doublet", "⟨S²⟩_in_ωB97M-V": 0.751, "starts_relaxed": {"by the learned potential": 32, "by DFT, until clearly higher": 2}, "in_PBE0-D3(BJ)": {"bonds_to_the_centre": [{"ligand": "Cp", "count": 2, "binds": "by 5 of its 5 possible donor atoms", "distances_Å": {"Sc–C": [2.399, 2.401, 2.453, 2.457, 2.49]}, "sum_of_those_bonds'_orders": 1.05, "ligand's_intrinsic_charge_e": -0.58}], "angles_degrees": {"Cp–Sc–Cp": [179]}, "centre's_charge_e": {"intrinsic": 1.16, "Bader": 1.52}, "centre's_intrinsic_spin_population": 0.86, "dipole_moment_D": 0.36, "highest_filled_level_eV": -3.63, "orbital_gap_eV": 2.68, "zero_point_energy_kJ_per_mol": 435.0, "entropy_at_298_K_J_per_mol_K": 422, "strongest_harmonic_infrared_bands_[cm⁻¹,km/mol]": [[394, 21], [748, 80], [790, 176], [1004, 65], [1029, 53]], "atoms_Å": "Sc 0.000 0.000 0.000; C -1.691 0.811 1.496; C -2.271 -0.244 0.739; C -1.635 -1.451 1.122; C -0.672 -1.145 2.106; C -0.701 0.245 2.338; H -1.988 1.849 1.474; H -3.087 -0.151 0.038; H -1.858 -2.436 0.740; H -0.018 -1.855 2.593; H -0.088 0.781 3.047; C 0.988 1.532 -1.558; C 2.082 0.999 -0.831; C 2.183 -0.373 -1.136; C 1.160 -0.701 -2.049; C 0.415 0.475 -2.316; H 0.682 2.568 -1.576; H 2.735 1.550 -0.170; H 2.915 -1.058 -0.733; H 0.986 -1.676 -2.480; H -0.405 0.562 -3.012"}}, {"species": "hmds", "name": "bis(trimethylsilyl)aminyl radical", "formula": "C6H18NSi2", "smiles": "C[Si](C)(C)[N][Si](C)(C)C", "spin": "doublet", "⟨S²⟩_in_ωB97M-V": 0.754}], "run_times": ["search over shapes, conformers and spins, with the learned potential OrbMol-v2, 3 runs (21 to 48 atoms): 36 to 972 s each on 4 vCPUs (AMD EPYC, Intel Xeon).", "PBE0-D3(BJ) relaxations and vibrations, in the DFT code (48 atoms): 473 s on 32 vCPUs (AMD EPYC).", "single points in four functionals, with PBE0's charges and bond orders, in the DFT code (48 atoms): 311 s on 32 vCPUs (AMD EPYC).", "PBE0-D3(BJ) relaxations and vibrations, in the DFT code, 2 runs (21 to 27 atoms): 251 to 555 s each on 8 vCPUs (AMD EPYC).", "single points in four functionals, with PBE0's charges and bond orders, in the DFT code, 2 runs (21 to 27 atoms): 218 to 391 s each on 8 vCPUs (AMD EPYC).", "PBE0-D3(BJ) single points of the two unrelaxed fragments, in the DFT code (21 atoms): 30 s on 16 vCPUs (AMD EPYC)."]}